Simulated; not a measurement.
{"formula": "GeSe", "space_group": "Pnma", "property": "a dopant's or impurity's charge states, levels and formation energy", "of": {"defect": "Ni on Ge's site"}, "series": ["Guests on Ge's site in GeSe (Pnma)", "Ni on Ge's site in different crystals"], "results": {"r²SCAN+rVV10": {"method": {"name": "r²SCAN+rVV10 supercell at one k-point, searched from several starting structures in PBEsol, corrected for its size, and set against HSE06's band edges, with the energies of the states that are stable or nearly so from a larger supercell of 96 atoms at four k-points", "program": "VASP 6.6.1 for the supercells and the alignment of the band edges, and our DFT code for the host's permittivities, gap in HSE06 and competing phases, with our own scripts for the search, the relaxations and the size correction", "known_error": "As it's run here, against 45 measured levels of 3d metals on a site (19 in Si or Ge), this method was 0.21 eV off on average, or 17% of the gap (101% at worst), and mostly too high, where guessing mid-gap is 24% off. Any that it didn't find in the gap (8) count as at its edge. That missed our pass mark, since it often mistook the change from one guest to another. As it's run here, 30 levels of 3d metals were 0.19 eV from measured ones on average, or 22% of their mean depth, and mostly too high. Any that it didn't find in the gap (1) count as at its edge. The tests of the method as it's run here weren't blind: the calculation, and our rules for which values count, were refined after results on those cases had been seen, though nothing was fitted to them. With earlier builds and no larger supercell, a blind test passed our mark on 28 levels of Ti to Cu, nearly all in tetrahedral semiconductors, whose depths were 0.18 eV from measured ones on average (21% of the mean depth), though both in gaps of over 3.5 eV were 0.8 eV too high. Formation energies were checked only for 8 interstitial 3d metals in Si, and were 0.43 eV (16%) from measured ones on average, and mostly too low.", "formation_energies": "They are VASP's, all raised by 0.01 eV, which is our DFT code's difference from it on single points at a charge of −1, each with its own elements. That is because VASP's PAW files here are lighter."}, "values": {"host_band_gap_in_HSE06_eV": 1.36, "stable_charges": [0, -1, -2], "transition_levels": [{"charges": "0/-1", "above_valence_band_eV": 0.67, "below_conduction_band_eV": 0.69}, {"charges": "-1/-2", "above_valence_band_eV": 0.93, "below_conduction_band_eV": 0.43}], "formation_energy_with_fermi_level_at_valence_band_top_eV": {"0": 1.27, "-1": 1.94, "-2": 2.87, "-3": 4.41, "-4": 5.89}, "formation_energy_with_fermi_level_in_mid_gap_eV": 1.26, "growth_for_these_energies": {"favours_the_defect": "most", "chemical_potentials_from_elements_at_0_K_eV": {"Ni": -0.59, "Ge": 0.0}, "in_equilibrium_with": ["the phases into which the crystal would decompose, in its place", "elemental Ge", "solid GeSe₂ from the Materials Project", "solid NiGeSe from OQMD"]}, "unpaired_electrons": {"0": 2, "-1": 1, "-2": 0}, "capture_of_a_carrier": {"check_of_the_relaxation_energy": {"method": "r²SCAN+rVV10 in VASP, on its own structures, corrected for each cell's size", "in_the_first_supercell_at_one_k_point_eV": 0.22, "in_96_atoms_with_four_k_points_eV": 0.23}, "charge_before": 0, "captures": "electron", "zero_phonon_line_eV": 0.69, "relaxation_energy_eV": 0.22, "mean_phonon_energy_meV": 17, "huang_rhys_factor": 12.7, "classical_barrier_to_nonradiative_capture_eV": 0.26, "emission_peak_if_radiative_eV": 0.48, "emission_width_at_300_K_eV": 0.25}}, "bader_charges": {"method": "Bader's partition of r²SCAN+rVV10's density in our DFT code, on VASP's structures and spins, in units of e. They are usually much smaller than formal charges.", "by_the_cell's_charge": {"0": {"guest": 0.62, "atom_that_it_replaces": 0.69, "nearest_neighbours": [{"element": "Se", "count": 3, "mean_charge": -0.67, "in_the_perfect_crystal": -0.69}]}, "−1": {"guest": 0.38, "atom_that_it_replaces": 0.69, "nearest_neighbours": [{"element": "Se", "count": 3, "mean_charge": -0.71, "in_the_perfect_crystal": -0.69}]}, "−2": {"guest": 0.05, "atom_that_it_replaces": 0.69, "nearest_neighbours": [{"element": "Ge", "count": 3, "mean_charge": 0.63, "in_the_perfect_crystal": 0.69}, {"element": "Se", "count": 3, "mean_charge": -0.72, "in_the_perfect_crystal": -0.69}]}}}, "second_code": {"method": "Our DFT code repeated the stable states in r²SCAN+rVV10 as single points on VASP's structures and spins, with its own PAW files and its own energies of the elements. It then searched each for a lower electronic state, with the spin free and the atoms held. The structures, the band edges, any change in a larger supercell and any hydrogen-like estimate are taken from the first calculation, so those aren't checked.", "levels_above_valence_band": {"(0/−1)": {"VASP_eV": 0.67, "dft_eV": 0.69, "difference_as_percent_of_the_gap": 1.8}, "(−1/−2)": {"VASP_eV": 0.93, "dft_eV": 0.99, "difference_as_percent_of_the_gap": 4.5}}, "formation_energy_from_the_elements_in_mid_gap": {"VASP_eV": 0.66, "dft_eV": 0.67, "difference_as_percent": 1.8}, "search_by_charge": {"0": "It found no state more than 0.05 eV lower.", "−1": "It found no state more than 0.05 eV lower.", "−2": "It found no state more than 0.05 eV lower."}}, "g0w0": {"method": "Our DFT code ran G₀W₀ from r²SCAN, without spin–orbit coupling, on the host's own cell, with a k-mesh of 4×3×2, and on the defect's closed shells, with the supercell's 48 sites and one k-point. A closed shell's quasiparticle gives the level with the atoms held, and our own code corrects that for the cell's size, taking its charge as a point. VASP's energy of the relaxation that follows is added where an electron leaves, and subtracted where one arrives. A level that takes several electrons at once is the mean of its steps. These levels weren't converged in the cell's size or checked against measurements, and a d or f level can depend strongly on the functional from which G₀W₀ starts.", "host's_gap_eV": 1.49, "levels": {"(−1/−2)": {"r²SCAN+rVV10's_level_as_percent_of_HSE06's_gap": 69, "G₀W₀'s_level_above_its_valence_band_eV": 1.08, "as_percent_of_its_gap": 72, "steps": [{"from_charge": -2, "to_charge": -1, "G₀W₀'s_level_with_the_atoms_held_eV": 0.81, "r²SCAN+rVV10's_relaxation_energy_eV": 0.44, "change_in_a_larger_supercell_eV": -0.17}]}}}}, "HSE06": {"method": {"name": "HSE06 supercell at one k-point, with the atoms relaxed from where r²SCAN+rVV10 left them after a search in PBEsol, and corrected for its size, with r²SCAN+rVV10's changes of energy in a larger supercell of 96 atoms at four k-points", "program": "Our DFT code, after the semilocal runs in VASP 6.6.1, with our own scripts for the search, the relaxations and the size correction", "known_error": "As it's run here, against 45 measured levels of 3d metals on a site (19 in Si or Ge), this method was 0.18 eV off on average, or 16% of the gap (101% at worst), where guessing mid-gap is 24% off. Any that it didn't find in the gap (7) count as at its edge. That missed our pass mark, since it often mistook the change from one guest to another. As it's run here, 30 levels of 3d metals were 0.18 eV from measured ones on average, or 21% of their mean depth. Any that it didn't find in the gap (5) count as at its edge. The tests of the method as it's run here weren't blind: the calculation, and our rules for which values count, were refined after results on those cases had been seen, though nothing was fitted to them."}, "values": {"host_band_gap_eV": 1.37, "stable_charges": [0, -1], "transition_levels": [{"charges": "0/-1", "above_valence_band_eV": 0.64, "below_conduction_band_eV": 0.72}], "capture_of_a_carrier": {"check_of_the_relaxation_energy": {"method": "r²SCAN+rVV10 in VASP, on its own structures, corrected for each cell's size", "in_the_first_supercell_at_one_k_point_eV": 0.22, "in_96_atoms_with_four_k_points_eV": 0.23}, "charge_before": 0, "captures": "electron", "zero_phonon_line_eV": 0.72, "relaxation_energy_eV": 0.21, "mean_phonon_energy_meV": 17, "huang_rhys_factor": 12.4, "classical_barrier_to_nonradiative_capture_eV": 0.3, "emission_peak_if_radiative_eV": 0.51, "emission_width_at_300_K_eV": 0.25}}}, "DD-RSH-CAM": {"method": {"name": "DD-RSH-CAM supercell at one k-point, with the atoms relaxed from where r²SCAN+rVV10 left them after a search in PBEsol, and corrected for its size, with r²SCAN+rVV10's changes of energy in a larger supercell of 96 atoms at four k-points", "program": "Our DFT code, after the semilocal runs in VASP 6.6.1, with our own scripts for the search, the relaxations and the size correction", "known_error": "As it's run here, against 42 measured levels of 3d metals on a site (19 in Si or Ge), this method was 0.23 eV off on average, or 19% of the gap (89% at worst), where guessing mid-gap is 24% off. Any that it didn't find in the gap (7) count as at its edge. That missed our pass mark, since it often mistook the change from one guest to another. It gave no value for 3 more. As it's run here, 27 levels of 3d metals were 0.44 eV from measured ones on average, or 51% of their mean depth. We count that as a miss. Any that it didn't find in the gap (7) count as at its edge. It gave no value for 3 more, which may be the harder ones. The tests of the method as it's run here weren't blind: the calculation, and our rules for which values count, were refined after results on those cases had been seen, though nothing was fitted to them."}, "values": {"host_band_gap_eV": 1.31, "stable_charges": [0], "transition_levels": []}}}, "formation_energy_from_the_elements_in_mid_gap": {"about": "The guest comes from its element at 0 K, and any atom that it replaces returns to its own, so no compound limits their chemical potentials. The Fermi level is in the middle of HSE06's gap, and each method has its own lowest charge there. The elements have r²SCAN's structures and magnetic orders in each method, but for weak moments and moves worth under 0.05 eV, and any change that r²SCAN found in a larger supercell is added in each. Unless it's noted otherwise, the r²SCAN and rev-vdW-DF2 values are VASP's, shifted by our DFT code's difference from it on single points in r²SCAN. The HSE06 value comes from the same code and supercells as its levels, with no dispersion forces. The rev-vdW-DF2 value comes from single points in VASP on r²SCAN's structures and spins, at each charge within 0.5 eV of the lowest in r²SCAN. HSE06's and rev-vdW-DF2's formation energies haven't been checked against measurements. The charge in mid-gap is −1 in r²SCAN+rVV10, −1 in HSE06, −2 in rev-vdW-DF2. HSE06's value rests on elemental Ni, and a hybrid is poorly suited to a magnetic metal.", "r²SCAN+rVV10": {"program": "VASP, shifted towards our DFT code", "charge": -1, "energy_eV": 0.67}, "HSE06": {"program": "our DFT code", "charge": -1, "energy_eV": -0.1, "by_charge_with_fermi_level_at_valence_band_top_eV": {"0": -0.06, "−1": 0.58}}, "rev-vdW-DF2": {"program": "VASP, shifted towards our DFT code", "charge": -2, "energy_eV": 1.03}, "agreement": {"on_the_sign": "too near zero to tell", "spread_eV": 1.13, "spread_as_percent_of_the_mean_size": 188}}, "explaining_quantities": {"about": "These are for the first supercell, and the charges that came out stable, except those whose energy is only an estimate. Each functional relaxes from the last one's structure, and stops once it's predicted to gain under 8 meV more (16 in r²SCAN, after its first step), so distances may be a few hundredths of an Å off its own minimum, or still the last one's. One k-point can split bonds that should be equal, by as much as 6% for a soft centre in a narrow gap, and so a splitting of that size doesn't show a real distortion. A guest's move off its site may be false too. Orbitals are Kohn–Sham ones at the supercell's one k-point, which misses the band edges, and count from that functional's own valence-band top with no correction for the cell's charge, so they aren't transition levels. The nearest atoms needn't all be bonded.", "host_band_edges_on_r²SCAN+rVV10's_structure_with_the_mean_potentials_aligned": {"r²SCAN+rVV10": {"valence_band_top_eV": 0.0, "conduction_band_bottom_eV": 1.02}, "HSE06": {"valence_band_top_eV": -0.15, "conduction_band_bottom_eV": 1.21}}, "host_static_permittivity_in_r²SCAN_principal_values": [16.9, 17.6, 22.3], "r²SCAN+rVV10": {"moments_and_shares": "within VASP's atomic spheres", "nearest_atoms_of_the_replaced_atom_Å": {"Se": [2.54, 2.55, 2.56]}, "by_charge": {"0": {"nearest_atoms_Å": {"Se": [2.35]}, "guest_off_its_site_Å": 0.42, "largest_move_of_a_host_atom_Å": 0.09, "the_cell's_moment_μB": 2, "moment_on_the_guest_μB": 1.29, "highest_filled_orbital": {"eV": -0.14, "percent_on_the_guest": 4}, "lowest_empty_orbital": {"eV": 0.46, "percent_on_the_guest": 76}}, "-1": {"nearest_atoms_Å": {"Se": [2.29, 2.29]}, "guest_off_its_site_Å": 0.92, "largest_move_of_a_host_atom_Å": 0.18, "the_cell's_moment_μB": 1, "moment_on_the_guest_μB": 0.79, "highest_filled_orbital": {"eV": 0.28, "percent_on_the_guest": 78}, "lowest_empty_orbital": {"eV": 1.35, "percent_on_the_guest": 61}}, "-2": {"nearest_atoms_Å": {"Ge": [2.43, 2.57], "Se": [2.39, 2.45, 2.47]}, "guest_off_its_site_Å": 2.89, "largest_move_of_a_host_atom_Å": 0.46, "the_cell's_moment_μB": 0, "highest_filled_orbital": {"eV": 0.32, "percent_on_the_guest": 39}, "lowest_empty_orbital": {"eV": 1.31, "percent_on_the_guest": 7}}}}, "HSE06": {"moments_and_shares": "Hirshfeld's and Voronoi's, in our DFT code", "nearest_atoms_of_the_replaced_atom_Å": {"Se": [2.53, 2.55, 2.56]}, "by_charge": {"0": {"nearest_atoms_Å": {"Se": [2.38, 2.39]}, "guest_off_its_site_Å": 0.43, "largest_move_of_a_host_atom_Å": 0.1, "the_cell's_moment_μB": 2, "moment_on_the_guest_μB": 1.52, "highest_filled_orbital": {"eV": -0.17, "percent_on_the_guest": 1}, "lowest_empty_orbital": {"eV": 1.31, "percent_on_the_guest": 60}}, "-1": {"nearest_atoms_Å": {"Se": [2.35]}, "guest_off_its_site_Å": 0.83, "largest_move_of_a_host_atom_Å": 0.2, "the_cell's_moment_μB": 1, "moment_on_the_guest_μB": 0.92, "highest_filled_orbital": {"eV": -0.05, "percent_on_the_guest": 6}, "lowest_empty_orbital": {"eV": 1.79, "percent_on_the_guest": 1}}}}, "DD-RSH-CAM": {"moments_and_shares": "Hirshfeld's and Voronoi's, in our DFT code", "nearest_atoms_of_the_replaced_atom_Å": {"Se": [2.54, 2.55, 2.56]}, "by_charge": {"0": {"nearest_atoms_Å": {"Se": [2.44, 2.45]}, "guest_off_its_site_Å": 0.35, "largest_move_of_a_host_atom_Å": 0.13, "the_cell's_moment_μB": 2, "moment_on_the_guest_μB": 1.83, "highest_filled_orbital": {"eV": -0.15, "percent_on_the_guest": 1}, "lowest_empty_orbital": {"eV": 1.65, "percent_on_the_guest": 10}}}}}, "structure": {"host": {"relaxed_in": "r²SCAN+rVV10", "relaxed_by": "our DFT code", "cell": {"a": 10.967, "b": 3.797, "c": 4.549}, "sites": [["Ge", "4c", 0.1245, 0.25, 0.1161], ["Se", "4c", 0.3517, 0.25, 0.9891]], "starting_structure": "a measured one from the Crystallography Open Database"}, "defect_in_r²SCAN+rVV10": {"supercell_vectors_Å": [[0.0, -3.797, -9.098], [0.0, -11.391, 0.0], [-10.967, 0.0, -4.549]], "the_16_nearest_atoms_from_the_guest_by_charge_Å": {"0": [["Se", 2.17, 0.01, -0.88], ["Se", -0.03, 1.88, 1.42], ["Se", -0.09, -1.88, 1.43], ["Se", -0.01, -1.88, -3.06], ["Se", -0.05, 1.88, -3.07], ["Ge", 2.4, -1.89, 2.07], ["Ge", 2.43, 1.93, 2.08], ["Se", -3.38, -0.03, 1.61], ["Ge", -3.02, 1.85, -1.24], ["Ge", -3.03, -1.93, -1.23], ["Ge", -0.35, 3.78, -0.24], ["Ge", -0.39, -3.8, -0.22], ["Ge", 2.47, -1.9, -2.52], ["Ge", 2.46, 1.93, -2.5], ["Se", 2.1, 0.01, 3.75], ["Ge", -0.37, 0.01, 4.34]], "-1": [["Se", -0.38, -1.98, 1.05], ["Se", -0.27, 2.03, 1.01], ["Se", 1.87, 0.07, -1.32], ["Ge", 2.1, -1.82, 1.56], ["Ge", 2.17, 2.0, 1.62], ["Se", 1.86, 0.06, 3.28], ["Se", -3.61, 0.03, 1.15], ["Ge", -0.59, 0.07, 3.85], ["Ge", -0.64, -3.79, -0.66], ["Ge", -0.56, 3.83, -0.68], ["Se", -0.28, -1.83, -3.56], ["Se", -0.29, 1.94, -3.52], ["Ge", 2.19, -1.81, -2.94], ["Ge", -3.26, -1.86, -1.69], ["Ge", -3.27, 1.92, -1.69], ["Ge", 2.19, 1.95, -2.96]], "-2": [["Ge", 1.14, 0.01, 1.91], ["Se", -2.21, -0.1, -0.91], ["Ge", -1.57, 1.68, 0.81], ["Se", 1.29, 1.81, -1.03], ["Se", 1.26, -1.86, -1.03], ["Ge", -1.56, -1.87, 0.8], ["Se", 3.57, -0.02, 1.2], ["Se", 1.29, -1.93, 3.46], ["Se", 1.39, 1.88, 3.48], ["Ge", 3.7, -1.94, -0.5], ["Se", -2.12, -0.07, 3.64], ["Ge", 1.0, 3.72, 1.75], ["Ge", 3.73, 1.94, -0.49], ["Se", -1.99, 3.66, -0.88], ["Ge", 1.03, -3.83, 1.7], ["Se", -1.98, -3.88, -0.88]]}}}, "notes": {"on all the methods": ["Charges from +2 to −4 were calculated, in a supercell of 48 atoms whose images lie 9.9 Å apart. There, at one mean-value k-point, away from Γ, VASP relaxed 133 defect structures with PBEsol, and then, with r²SCAN+rVV10, the best at each charge that the defect held. A relaxation stops, often at its first step in the second functional, once it is predicted to gain under 4 meV more in the first or 8 meV in the second (16 after its first step), and that gain is counted. One that runs out of steps may have up to 50 meV left. The size correction (after Kumagai and Oba) uses a static permittivity of 17 to 22 by axis. Of the structures in PBEsol, 60 began from random distortions, at charges of 0, −1, −2, −3 and −4, and 15 of these came to no usable end. Where PBEsol left other forms near the best there, the lowest few were relaxed in r²SCAN+rVV10 too. Last, eight in PBEsol began from the best structure of a nearby charge. That stage, with its finds carried to nearby charges, lowered the first supercell's own state by 0.07 eV at 0 and 0.18 eV at −1. Since the first supercell's size can decide between close structures, ten more of them, at charges of 0, −1, −2 and −3, were relaxed in r²SCAN+rVV10 in a larger one too. So were two that came of relaxing a winner's structure at a nearby charge in the first supercell, at charges of 0 and −1. For the charge −1 such a structure lies 0.12 eV (9% of HSE06's gap) below the earlier choice there, and 0.05 eV above it in the first supercell. It takes that one's place in both cells. For the charge −2 such a structure lies 0.30 eV (22% of HSE06's gap) below the earlier choice there, and 0.05 eV above it in the first supercell. It takes that one's place in both cells. A structure that was replaced didn't go on to the hybrids, in which it could be the lower.", "An electron that might trap itself beside it wasn't sought.", "Only the nearest neighbours are listed, so longer bonds may be left out.", "Every value leaves out spin–orbit coupling, which in r²SCAN+rVV10 narrows the host's gap by 0.02 eV (2%).", "The host was relaxed with its symmetry kept. On a coarser k-mesh that both codes took, VASP's gap with the supercell's PAW files differs from our DFT code's in HSE06 by −0.004 eV (−0.3%), and in DD-RSH-CAM by +0.037 eV (+2.8%).", "DD-RSH-CAM's share of exact exchange comes from the electronic permittivity in r²SCAN, and wasn't made self-consistent. Fitted to the screening in the random-phase approximation on r²SCAN's bands, its inverse range is 1.23 Å⁻¹.", "The search can still miss a lower structure. In 91 settled defects of a random sample, twelve further random starting structures at each charge that they held lowered the least energy at some Fermi level by over 0.1 eV in 11, in r²SCAN's first supercell. The median of those falls was 0.4 eV (17% of the gap), and the largest 1.9 eV. Counting unstable charges too, 27 of 424 states fell by over 0.1 eV. This record's values include no such further random structures.", "At a charge of 0 and −1, the stage with random starts replaced the search's earlier state, for a gain of under 0.5 eV. That earlier state may not have gone on to any larger supercell or hybrid, where it could be the lower. ", "To scale any error here, 0.1 eV is 7.4% of this crystal's gap in HSE06. The tests and other runs of ours that the methods' notes cite mostly used earlier builds of the programs."], "on r²SCAN+rVV10": ["Aligned by the mean electrostatic potential, HSE06's valence-band top lies 0.15 eV below r²SCAN+rVV10's, and its conduction-band bottom 0.19 eV above r²SCAN+rVV10's, whose gap is 1.02 eV with the supercell's settings. Unless it is said below, a deep level stays put while those edges move, so its depth changes by that edge's shift.", "With r²SCAN+rVV10, VASP also relaxed the states that are stable or nearly so in a larger supercell, of 96 atoms whose images lie 14.2 Å apart, and corrected them likewise. That changed their energies by +0.10 eV at 0, +0.05 eV at −1, −0.12 eV at −2, +0.40 eV at −3 and +0.61 eV at −4. In that cell they and the perfect crystal were last relaxed with four k-points in place of one, which by itself changed their energies by up to 0.05 eV. The results include those changes, while the structures and the relaxation that follows a capture are the first cell's. Any other charge takes the change of the nearest one that was repeated, or of that one's earlier structure where the larger cell chose another. Counting from the valence-band top, and with the structures that the larger cell chose, the first cell alone gave (0/−1) at 0.72 eV; (−1/−3) at 1.06 eV; (−3/−4) at 1.27 eV. A still larger cell might move (−1/−2) by up to as much again, either way.", "At a charge of 0, with two unpaired electrons and 75% of the atoms' spin on one Ni, it has 3 Se at 2.35 Å, where Ge had 3 Se at 2.56 Å, and lies 0.4 Å off the site.", "At a charge of −4 it or the atoms near it can rearrange, but the best such structure that was found misses being stable by 0.31 eV where it comes nearest: it has 2 Ge at 2.27 Å and 3 Se at 2.39 to 2.57 Å, where Ge had 3 Se at 2.56 Å, and 2 Ge atoms have moved 1.3 Å towards the defect's site.", "These energies put the crystal 12 meV per atom above its competing phases of other formulas, which is within the functional's error, so it is taken as level with them, which narrows the chemical potentials' range or fixes them.", "At a charge of 0 the defect can capture an electron from the conduction-band bottom, which frees 0.69 eV. The atoms then move, by 4.9 amu^½ Å in mass-weighted distance, and give 0.22 eV to phonons, so the emission peaks at 0.48 eV. Of that relaxation, 0.05 eV is the correction for the cell's size, mostly for the ions' polarisation beyond it. The motion and its forces are only those within the cell. By the forces that set off that motion, the phonons' mean energy is 17 meV, and so the Huang–Rhys factor is 13. That makes the band 0.14 eV wide at half its height in the cold, and 0.25 eV at 300 K. The two states' parabolas cross 0.26 eV up, which is the classical barrier to capture without light. Any error in HSE06's gap passes into these energies. Stiff modes rule the phonons' mean energy, so the Huang–Rhys factor is a lower bound. This isn't the light of a transition within Ni's own d or f shells, which wasn't calculated. In our tests of an earlier version of this method in GaN, emission peaks were 0.15 to 0.9 eV too low, or 4 to 26% of its gap.", "At a charge of +1, −1, −3 and −4 at least one starting structure didn't settle, or moved atoms too far out for this cell, and is left out. Where Ni has a partly filled d or f shell, its levels are less sure, since r²SCAN misplaces such a shell.", "The chemical potentials rest on energies at 0 K in r²SCAN+rVV10, by our DFT code, of the elements, the host and any competing phases, each relaxed within its symmetry and searched for lower magnetic states in small cells. Those phases were picked from lists of known and predicted crystals by earlier calculations and learned potentials' estimates, so one may have been missed. Unmeasured cells that seem to be only the host with a little of the guest weren't counted.", "The potentials depend on a compound of which our lists have no measured structure. If it isn't really so stable, the defect would usually cost less.", "At a charge of −2 it has moved so far that it is really an interstitial beside a vacancy."], "on HSE06": ["Our DFT code then relaxed the perfect cell and six of the defect's structures in HSE06, on the same lattice but without dispersion forces. The perfect cell's atoms moved by up to 0.02 Å, which gained 0.01 eV, and the defect's structures were given the same moves beforehand. The valence-band top and the gap of 1.37 eV are HSE06's by our DFT code for the crystal's own cell, whose atoms were relaxed likewise, but on a k-mesh and with its symmetry kept. That widened the gap by 0.01 eV.", "At each structure's end our DFT code searched for a lower electronic state, with the net spin free. The atoms were held in that search, so it can miss a state that is lower only once they have moved. For the states that count it found none more than 0.03 eV lower.", "With r²SCAN+rVV10, VASP also relaxed the states that are stable or nearly so in a larger supercell, of 96 atoms whose images lie 14.2 Å apart, and corrected them likewise. That changed their energies by +0.10 eV at 0, +0.05 eV at −1, −0.12 eV at −2, +0.40 eV at −3 and +0.61 eV at −4. In that cell they and the perfect crystal were last relaxed with four k-points in place of one, which by itself changed their energies by up to 0.05 eV. HSE06 wasn't run in that cell, and its energies at those charges are given the same changes. A still larger cell might move a level by up to as much again, either way. Any other charge takes the change of the nearest one that was repeated, or of that one's earlier structure where the larger cell chose another.", "As the Fermi level rises through the gap, the defect's charge goes from 0 to −1. (0/−1) lies 0.64 eV above the valence-band top and 0.72 eV below the conduction-band bottom. No positive state was found to be stable in the gap.", "Counting from the valence-band top, the study from r²SCAN+rVV10's energies, in HSE06's gap of 1.36 eV on r²SCAN's structure, has (0/−1) at 0.66 eV; (−1/−2) at 0.93 eV.", "At a charge of −2 it can rearrange, but the best such structure that was found misses being stable by 0.33 eV where it comes nearest: it has 3 Ge at 2.25 to 2.58 Å and 3 Se at 2.38 to 2.48 Å, where Ge had 3 Se at 2.55 Å (of which 1 Se is now 4.67 Å away), and lies 2.9 Å off the site.", "The defect's own relaxation in HSE06 gained 0.02 eV at 0, 0.07 eV at −1, 0.04 eV at −2, 0.09 eV at −3 and 0.03 eV at −4.", "At a charge of 0 the defect can capture an electron from the conduction-band bottom, which frees 0.72 eV. The atoms then move, by 4.3 amu^½ Å in mass-weighted distance, and give 0.21 eV to phonons, so the emission peaks at 0.51 eV. Of that relaxation, 0.05 eV is the correction for the cell's size, mostly for the ions' polarisation beyond it. The motion and its forces are only those within the cell. By the forces that set off that motion, the phonons' mean energy is 17 meV, and so the Huang–Rhys factor is 12. That makes the band 0.14 eV wide at half its height in the cold, and 0.25 eV at 300 K. The two states' parabolas cross 0.30 eV up, which is the classical barrier to capture without light. Any error in HSE06's gap passes into these energies. Stiff modes rule the phonons' mean energy, so the Huang–Rhys factor is a lower bound. This isn't the light of a transition within Ni's own d or f shells, which wasn't calculated. This hybrid's light, as it's calculated here, wasn't checked against measurement.", "At a charge of +1, −1, −3 and −4 at least one starting structure didn't settle, or moved atoms too far out for this cell, and is left out. Where Ni has a partly filled d or f shell, its levels are less sure, since its starting structures and spins come from semilocal functionals, and a hybrid too can misplace such a shell."], "on DD-RSH-CAM": ["Our DFT code then relaxed the perfect cell and six of the defect's structures in DD-RSH-CAM, on the same lattice but without dispersion forces. The perfect cell's atoms moved by up to 0.02 Å, which gained 0.01 eV, and the defect's structures were given the same moves beforehand. The valence-band top and the gap of 1.31 eV are DD-RSH-CAM's by our DFT code for the crystal's own cell, whose atoms were relaxed likewise, but on a k-mesh and with its symmetry kept. That hardly changed the gap. DD-RSH-CAM's share of exact exchange falls from 100% at short range to 8% at long range, which is the inverse of the crystal's electronic permittivity, and is half way between at 0.4 Å.", "At each structure's end our DFT code searched for a lower electronic state, with the net spin free. The atoms were held in that search, so it can miss a state that is lower only once they have moved. At a charge of −2 it found a state 0.65 eV lower, with a net moment of 0.0 μB, which isn't counted, since a carrier is in a band or a wide orbital there, which gains too much by exchange with itself in so small a cell. At a charge of −4 it found a state 0.86 eV lower, with a net moment of 0.0 μB, which isn't counted, since a carrier is in a band or a wide orbital there, which gains too much by exchange with itself in so small a cell.", "With r²SCAN+rVV10, VASP also relaxed the states that are stable or nearly so in a larger supercell, of 96 atoms whose images lie 14.2 Å apart, and corrected them likewise. That changed their energies by +0.10 eV at 0, +0.05 eV at −1, −0.12 eV at −2, +0.40 eV at −3 and +0.61 eV at −4. In that cell they and the perfect crystal were last relaxed with four k-points in place of one, which by itself changed their energies by up to 0.05 eV. DD-RSH-CAM wasn't run in that cell, and its energies at those charges are given the same changes. A still larger cell might move a level by up to as much again, either way. Any other charge takes the change of the nearest one that was repeated, or of that one's earlier structure where the larger cell chose another.", "The defect is neutral at every Fermi level, with no level found in the gap. No positive state was found to be stable in the gap. No negative state was found to be stable in the gap (though the crossing (0/−1) lies only 0.23 eV inside the conduction band).", "Counting from the valence-band top, the study from r²SCAN+rVV10's energies, in HSE06's gap of 1.4 eV, has (0/−1) at 0.66 eV; (−1/−2) at 0.93 eV. That puts (0/−1) 0.69 eV and (−1/−2) 0.42 eV below HSE06's conduction-band bottom.", "At a charge of 0, with two unpaired electrons and 92% of the atoms' spin on one Ni, it has 3 Se at 2.44 Å, where Ge had 3 Se at 2.56 Å, and lies 0.3 Å off the site.", "The defect's own relaxation in DD-RSH-CAM gained 0.11 eV at 0, 0.19 eV at −1, 0.04 eV at −2, 0.25 eV at −3 and 0.04 eV at −4.", "At a charge of +1, −1, −3 and −4 at least one starting structure didn't settle, or moved atoms too far out for this cell, and is left out. Where Ni has a partly filled d or f shell, its levels are less sure, since its starting structures and spins come from semilocal functionals, and a hybrid too can misplace such a shell."]}, "run_times": ["HSE06 single point, with a search for lower states, in our DFT code, 2 runs (48 atoms): 178 to 356 s each on 8 vCPUs (AMD EPYC).", "HSE06 relaxation, with a search for lower states, in our DFT code, 7 runs (48 atoms): 288 to 6,800 s each on 8 vCPUs (AMD EPYC, Intel Xeon).", "HSE06 band edges of the host in our DFT code, 2 runs (8 atoms): 19 to 24 s each on 16 vCPUs (Intel Xeon).", "HSE06 relaxation of the host's own cell in our DFT code (8 atoms): 38 s on 8 vCPUs (Intel Xeon).", "DD-RSH-CAM single point, with a search for lower states, in our DFT code (48 atoms): 231 s on 8 vCPUs (AMD EPYC).", "DD-RSH-CAM relaxation, with a search for lower states, in our DFT code, 7 runs (48 atoms): 380 to 6,476 s each on 8 vCPUs (AMD EPYC, Intel Xeon).", "DD-RSH-CAM band edges of the host in our DFT code, 2 runs (8 atoms): 24 to 37 s each on 16 vCPUs (Intel Xeon).", "DD-RSH-CAM relaxation of the host's own cell in our DFT code (8 atoms): 96 s on 8 vCPUs (Intel Xeon).", "HSE06 single point of a reference in our DFT code, 2 runs (1 to 2 atoms): 18 to 94 s each on 8 vCPUs (AMD EPYC).", "r²SCAN+rVV10 single point, with a search for lower states, in our DFT code, 4 runs (48 atoms): 61 to 160 s each on 8 vCPUs (AMD EPYC, Intel Xeon).", "r²SCAN+rVV10 single point of a reference in our DFT code, 2 runs (1 to 2 atoms): 4 to 5 s each on 8 vCPUs (AMD EPYC).", "G₀W₀ of the host in our DFT code (8 atoms): 19 s on 16 vCPUs (AMD EPYC).", "G₀W₀ of a doped supercell in our DFT code (48 atoms): 56 s on 16 vCPUs (AMD EPYC)."]}